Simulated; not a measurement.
{"formula": "Al10Si2O19", "space_group": "Pm", "property": "electric field gradients and quadrupole couplings", "method": {"name": "r²SCAN", "program": "dft", "known_error": "In our tests on 74 crystals, 83 quadrupole couplings of various elements lay typically 10% from the measured ones, and within 25% four times in five, though small ones can be far off."}, "notes": ["The gradients are for atoms at rest. Vzz is the tensor's principal value of largest size. A coupling is the size of eQVzz/h, for the isotope's tabulated quadrupole moment Q (Stone, IAEA, INDC(NDS)-0833, 2021). A site's number counts its element's sites in the structure's order.", "The remaining notes are on the crystal's structure and ground state.", "The gap in r²SCAN is typically 20 to 30% too narrow, by our tests."], "caution": "Some of these results are doubtful; see the notes after them.", "values": {"sites": {"Al1": {"Vzz_1e21_V_per_m2": 3.53, "asymmetry": 0.41, "Vzz_axis": "towards a neighbouring O", "isotope": "27Al", "quadrupole_coupling_size_MHz": 12.5, "highest_NQR_line_MHz": 3.64}, "Al2": {"Vzz_1e21_V_per_m2": -0.82, "asymmetry": 0.4, "Vzz_axis": "at 20° to its shortest bond (to O)", "isotope": "27Al", "quadrupole_coupling_size_MHz": 2.9, "highest_NQR_line_MHz": 0.844}, "Al3": {"Vzz_1e21_V_per_m2": 2.41, "asymmetry": 0.53, "Vzz_axis": "towards a neighbouring O", "isotope": "27Al", "quadrupole_coupling_size_MHz": 8.53, "highest_NQR_line_MHz": 2.44}, "Al4": {"Vzz_1e21_V_per_m2": 0.69, "asymmetry": 0.38, "Vzz_axis": "at 56° to its shortest bond (to O)", "isotope": "27Al", "quadrupole_coupling_size_MHz": 2.45, "highest_NQR_line_MHz": 0.716}, "Al5": {"Vzz_1e21_V_per_m2": 4.47, "asymmetry": 0.45, "Vzz_axis": "at 79° to its shortest bond (to O)", "isotope": "27Al", "quadrupole_coupling_size_MHz": 15.8, "highest_NQR_line_MHz": 4.59}, "Al6": {"Vzz_1e21_V_per_m2": 1.81, "asymmetry": 0.48, "Vzz_axis": "towards a neighbouring O", "isotope": "27Al", "quadrupole_coupling_size_MHz": 6.41, "highest_NQR_line_MHz": 1.85}, "Al7": {"Vzz_1e21_V_per_m2": 0.78, "asymmetry": 0.05, "Vzz_axis": "at 51° to its shortest bond (to O)", "isotope": "27Al", "quadrupole_coupling_size_MHz": 2.76, "highest_NQR_line_MHz": 0.828}, "Al8": {"Vzz_1e21_V_per_m2": 2.06, "asymmetry": 0.56, "Vzz_axis": "towards a neighbouring O", "isotope": "27Al", "quadrupole_coupling_size_MHz": 7.29, "highest_NQR_line_MHz": 2.07}, "Al9": {"Vzz_1e21_V_per_m2": 1.04, "asymmetry": 0.98, "isotope": "27Al", "quadrupole_coupling_size_MHz": 3.68, "highest_NQR_line_MHz": 0.978}, "Al10": {"Vzz_1e21_V_per_m2": 2.4, "asymmetry": 0.68, "Vzz_axis": "at 20° to its shortest bond (to O)", "isotope": "27Al", "quadrupole_coupling_size_MHz": 8.49, "highest_NQR_line_MHz": 2.37}, "Si1": {"Vzz_1e21_V_per_m2": -3.66, "asymmetry": 0.53}, "Si2": {"Vzz_1e21_V_per_m2": 2.16, "asymmetry": 0.28}, "O1": {"Vzz_1e21_V_per_m2": -5.62, "asymmetry": 0.21, "isotope": "17O", "quadrupole_coupling_size_MHz": 3.48, "highest_NQR_line_MHz": 1.03}, "O2": {"Vzz_1e21_V_per_m2": -3.86, "asymmetry": 0.11, "isotope": "17O", "quadrupole_coupling_size_MHz": 2.39, "highest_NQR_line_MHz": 0.715}, "O3": {"Vzz_1e21_V_per_m2": 7.34, "asymmetry": 0.1, "isotope": "17O", "quadrupole_coupling_size_MHz": 4.54, "highest_NQR_line_MHz": 1.36}, "O4": {"Vzz_1e21_V_per_m2": 6.07, "asymmetry": 0.76, "isotope": "17O", "quadrupole_coupling_size_MHz": 3.76, "highest_NQR_line_MHz": 1.04}, "O5": {"Vzz_1e21_V_per_m2": -4.75, "asymmetry": 0.1, "isotope": "17O", "quadrupole_coupling_size_MHz": 2.94, "highest_NQR_line_MHz": 0.88}, "O6": {"Vzz_1e21_V_per_m2": -5.92, "asymmetry": 0.44, "isotope": "17O", "quadrupole_coupling_size_MHz": 3.66, "highest_NQR_line_MHz": 1.06}, "O7": {"Vzz_1e21_V_per_m2": -4.82, "asymmetry": 0.16, "isotope": "17O", "quadrupole_coupling_size_MHz": 2.98, "highest_NQR_line_MHz": 0.891}, "O8": {"Vzz_1e21_V_per_m2": -7.08, "asymmetry": 0.66, "isotope": "17O", "quadrupole_coupling_size_MHz": 4.38, "highest_NQR_line_MHz": 1.23}, "O9": {"Vzz_1e21_V_per_m2": -5.27, "asymmetry": 0.16, "isotope": "17O", "quadrupole_coupling_size_MHz": 3.26, "highest_NQR_line_MHz": 0.973}, "O10": {"Vzz_1e21_V_per_m2": -4.74, "asymmetry": 0.59, "isotope": "17O", "quadrupole_coupling_size_MHz": 2.93, "highest_NQR_line_MHz": 0.83}, "O11": {"Vzz_1e21_V_per_m2": -4.85, "asymmetry": 0.07, "isotope": "17O", "quadrupole_coupling_size_MHz": 3.0, "highest_NQR_line_MHz": 0.9}, "O12": {"Vzz_1e21_V_per_m2": -5.03, "asymmetry": 0.31, "isotope": "17O", "quadrupole_coupling_size_MHz": 3.11, "highest_NQR_line_MHz": 0.917}, "O13": {"Vzz_1e21_V_per_m2": -4.39, "asymmetry": 0.31, "isotope": "17O", "quadrupole_coupling_size_MHz": 2.72, "highest_NQR_line_MHz": 0.801}, "O14": {"Vzz_1e21_V_per_m2": -4.43, "asymmetry": 0.34, "isotope": "17O", "quadrupole_coupling_size_MHz": 2.74, "highest_NQR_line_MHz": 0.805}, "O15": {"Vzz_1e21_V_per_m2": -9.27, "asymmetry": 0.95, "isotope": "17O", "quadrupole_coupling_size_MHz": 5.74, "highest_NQR_line_MHz": 1.53}, "O16": {"Vzz_1e21_V_per_m2": -4.47, "asymmetry": 0.4, "isotope": "17O", "quadrupole_coupling_size_MHz": 2.76, "highest_NQR_line_MHz": 0.805}, "O17": {"Vzz_1e21_V_per_m2": 10.0, "asymmetry": 0.55, "isotope": "17O", "quadrupole_coupling_size_MHz": 6.21, "highest_NQR_line_MHz": 1.77}, "O18": {"Vzz_1e21_V_per_m2": -5.15, "asymmetry": 0.29, "isotope": "17O", "quadrupole_coupling_size_MHz": 3.19, "highest_NQR_line_MHz": 0.942}, "O19": {"Vzz_1e21_V_per_m2": -4.39, "asymmetry": 0.4, "isotope": "17O", "quadrupole_coupling_size_MHz": 2.72, "highest_NQR_line_MHz": 0.792}}}, "structure": {"cell": {"a": 7.446, "b": 2.896, "c": 16.071, "beta": 90.77}, "sites": [["Al", "1a", 0, 0, 0], ["Al", "1a", 0.0021, 0, 0.4744], ["Al", "1a", 0.0975, 0, 0.2963], ["Al", "1a", 0.1961, 0, 0.7312], ["Al", "1a", 0.5888, 0, 0.0204], ["Al", "1a", 0.6997, 0, 0.3159], ["Al", "1b", 0.3169, 0.5, 0.8974], ["Al", "1b", 0.3697, 0.5, 0.4115], ["Al", "1b", 0.8456, 0.5, 0.1585], ["Al", "1b", 0.8623, 0.5, 0.6374], ["Si", "1a", 0.4932, 0, 0.5828], ["Si", "1a", 0.693, 0, 0.8464], ["O", "1a", 0.1811, 0, 0.9324], ["O", "1a", 0.2323, 0, 0.4566], ["O", "1a", 0.347, 0, 0.6514], ["O", "1a", 0.4783, 0, 0.858], ["O", "1a", 0.5186, 0, 0.3842], ["O", "1a", 0.6947, 0, 0.6243], ["O", "1a", 0.7127, 0, 0.1102], ["O", "1a", 0.78, 0, 0.9413], ["O", "1a", 0.9135, 0, 0.3719], ["O", "1a", 0.986, 0, 0.6801], ["O", "1a", 0.9796, 0, 0.2033], ["O", "1b", 0.213, 0.5, 0.7909], ["O", "1b", 0.2241, 0.5, 0.3146], ["O", "1b", 0.469, 0.5, 0.9965], ["O", "1b", 0.4888, 0.5, 0.5296], ["O", "1b", 0.6991, 0.5, 0.2562], ["O", "1b", 0.7496, 0.5, 0.8023], ["O", "1b", 0.9376, 0.5, 0.5295], ["O", "1b", 0.9916, 0.5, 0.0575]], "relaxed_in": "r²SCAN", "starting_structure": "a calculated one from the Materials Project"}, "ground_state": {"method": "r²SCAN", "program": "dft", "energy_above_hull_meV_per_atom": 75, "magnetic_order": "none"}, "notes_on_the_results": {"notes": ["By Löwdin's projections, Al1's p orbital along the axis of Vzz holds 0.37 electrons, and the two across it 0.38 each on average; Al3's p orbital along the axis of Vzz holds 0.37 electrons, and the two across it 0.38 each on average; Al5's p orbital along the axis of Vzz holds 0.36 electrons, and the two across it 0.39 each on average. These counts move charge from anions to cations, so they compare only between sites with like neighbours, and to about 0.03 electron. In our tests an imbalance of under 0.2 electron followed the gradient poorly.", "Where the asymmetry is near 1, Vzz's sign and axis say little.", "The remaining notes are on the crystal's structure and ground state.", "Learned potentials relaxed some other structures of this formula and put them higher, and DFT didn't calculate them, so one may still be lower."]}, "run_times": {"this_property": ["r²SCAN single point with electric field gradients (31 atoms, 120 k-points): 11 s on 16 vCPUs (AMD EPYC).", "r²SCAN single point (31 atoms, 120 k-points): 21 s on 16 vCPUs (AMD EPYC).", "Together these used 8.5 vCPU-minutes."]}}